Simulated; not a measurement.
{"formula": "SrBiO3", "space_group": "C2/c", "property": "point defect", "of": {"defect": "O vacancy", "site": ["O", "8f", 0.1759, 0.027, 0.3736]}, "method": {"name": "HSE06 supercell at one k-point, with the atoms held where r²SCAN left them after a search in PBEsol, and corrected for its size", "program": "VASP 6.6.1, with our DFT code for the band gap and the permittivities, and pydefect 0.10.1 for the correction", "known_error": "Seven anion vacancies' levels were 0.5 eV from measured ones on average."}, "caution": "Some of these results are doubtful; see the notes after them.", "values": {"host_band_gap_eV": 1.38, "stable_charges": null, "transition_levels": [{"charges": "+2/0", "above_valence_band_eV": null, "below_conduction_band_eV": null}, {"charges": "0/-2", "above_valence_band_eV": 1.08, "below_conduction_band_eV": 0.31}]}, "structure": {"cell": {"a": 10.582, "b": 6.047, "c": 10.328, "beta": 109.21}, "sites": [["Sr", "8f", 0.1371, 0.2038, 0.6311], ["Bi", "4c", 0.25, 0.25, 0], ["Bi", "4e", 0, 0.276, 0.25], ["O", "8f", 0.0786, 0.2313, 0.0647], ["O", "8f", 0.1523, 0.4587, 0.8309], ["O", "8f", 0.1759, 0.027, 0.3736]], "relaxed_in": "r²SCAN", "starting_structure": "a calculated one from the Alexandria database"}, "ground_state": {"method": "r²SCAN", "program": "our DFT code", "energy_above_hull_meV_per_atom": 14, "magnetic_order": "none"}, "notes_on_the_results": {"notes": ["Charges from +2 to −2 were calculated, in a supercell of 60 atoms whose images lie 10.3 Å apart. There, at one mean-value k-point, away from Γ, VASP relaxed 14 defect structures with PBEsol, and then, with r²SCAN, the best at each charge that the defect held. A relaxation stops, often at its first step in the second functional, once it is predicted to gain under 4 meV more in the first or 8 meV in the second, and that gain is counted. One that runs out of steps may have up to 50 meV left. The size correction (after Kumagai and Oba) uses a static permittivity of 23 to 31 by axis. Of three sites it is on the one that is lowest at a charge of 0, by 0.03 and 0.11 eV in PBEsol. Its other charges were started only there, and on another site its levels may differ.", "VASP then ran HSE06 on four of the defect's structures and on the perfect cell, with the atoms held. Those are the states that were stable in r²SCAN or might become so, and the hybrid hasn't tested any other charge. The valence-band top is the perfect cell's highest level, moved by r²SCAN's step from its k-point to the true top, and the gap of 1.4 eV is HSE06's by our DFT code. These values leave out spin–orbit coupling, which narrows the ground state's gap by 0.07 eV.", "A carrier that is widely spread in r²SCAN isn't shown to be localised in the hybrid. In so small a cell its exchange with itself and the size correction then make its level too deep, so that isn't settled.", "As the Fermi level rises through the gap, the defect's charge seems to go from +2 to 0, then −2. (+2/0) isn't settled, and came out 0.45 eV above the valence-band top and 0.93 eV below the conduction-band bottom. It takes more than one electron at once, and there the charge +1 lies at most 0.45 eV higher (which is what a free hole adds to the charge of 0), so the size of any negative U isn't known. (0/−2) lies 1.08 eV above the valence-band top and 0.31 eV below the conduction-band bottom. It takes more than one electron at once (negative U), and there the charge −1 lies 0.19 eV higher.", "Counting from the valence-band top, the study from r²SCAN's energies, in the same gap, has (+2/0) at 0.34 eV; (0/−2) at 1.17 eV. Not all of that study's levels are settled.", "At a charge of 0, its 2 nearest Bi (at first 2.11 to 2.41 Å away) move about 0.1 Å inwards. At a charge of −2, its 2 nearest Bi (at first 2.11 to 2.41 Å away) move about 0.15 Å inwards. At a charge of +2, its 2 nearest Bi (at first 2.11 to 2.41 Å away) move about 0.1 Å inwards.", "The study in r²SCAN has these doubts, which the hybrid hasn't tested. A separate search, for the crystal's doping limits, found this defect lower, with a formation energy at the valence-band top of −1.86 eV at a charge of +4, −0.97 eV at +3, 3.31 eV at −2 and 6.06 eV at −4, though perhaps on another site. So a stable charge or a level may be missing or wrong here.", "The remaining notes are on the crystal's structure and ground state.", "The crystal lies 14 meV per atom above another structure of this formula, a measured one (COD 1008815) in space group P2_1/c.", "At its size, the gap in r²SCAN is typically 20 to 40% too narrow, by our tests, and can be under half the real one."]}, "run_times": {"this_property": ["Our DFT code, r²SCAN single point (20 atoms, 32 k-points): 10 s on 4 vCPUs (AMD EPYC).", "Our DFT code, HSE06 single point with band energies (20 atoms, 64 k-points, bands at 2 k-points): 3.6 min on 16 vCPUs (Intel Xeon).", "Our DFT code, r²SCAN single point with band energies (20 atoms, 64 k-points, bands at 4 k-points): 13 s on 4 vCPUs (AMD EPYC).", "Our DFT code, r²SCAN DFPT Γ-point phonons, permittivity and Born charges with their ground state (20 atoms, 72 k-points, further k-points of its own for the field's response): 2.0 min on 16 vCPUs (AMD EPYC).", "pydefect, finite-size charge corrections, 16 runs: 2 to 3 s each on 4 vCPUs (AMD EPYC), summing to 42 s.", "Its runs, timed or not, include those on the perfect crystal, and the semilocal search for the defect's structures."]}}